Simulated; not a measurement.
{"formula": "AcFeCoB2", "space_group": "I-4m2", "property": "Bader charges", "method": {"name": "r²SCAN, with Bader's analysis of the density", "program": "our DFT code", "known_error": "In our tests on over 100 crystals, our DFT code's and VASP's mean charges of an element differed by 0.01 e in the median, and by about 0.3 e at most, in perchlorates, where our DFT code's match a calculation with all the electrons."}, "notes": ["A Bader charge is not an oxidation state: in a salt it's usually smaller, and in an alloy it also counts how the atoms share the space.", "Our own script averages the atoms' charges, and gives any maximum of the density on a bond between two like atoms of a non-metal or metalloid to those atoms.", "Electrons between the atoms, as in an electride, count as an atom's unless the density has a maximum there.", "The values leave out spin–orbit coupling.", "The remaining notes are on the crystal's structure and ground state.", "r²SCAN puts the magnetic metals Cr, Fe and Co too low in energy beside many of their compounds, so one that has been made can seem unstable, most of all where that element is among its competing phases."], "caution": "The crystal's structure or ground state is in some doubt; see the notes after the results.", "values": {"mean_charges_e": {"Ac": 1.64, "Fe": 0.02, "Co": -0.18, "B": -0.74}, "mean_basin_volumes_Å3": {"Ac": 23.7, "Fe": 11.7, "Co": 11.9, "B": 12.1}}, "structure": {"cell": {"a": 3.692, "c": 10.483}, "sites": [["Ac", "2a", 0, 0, 0], ["Fe", "2c", 0, 0.5, 0.25], ["Co", "2d", 0, 0.5, 0.75], ["B", "4e", 0, 0, 0.3198]], "relaxed_in": "r²SCAN", "starting_structure": "a calculated one from the Alexandria database"}, "ground_state": {"method": "r²SCAN", "program": "our DFT code", "energy_above_hull_meV_per_atom": 121, "magnetic_order": "ferrimagnetic", "kind_of_order_is_decided_in_this_method": false}, "notes_on_the_results": {"notes": ["The remaining notes are on the crystal's structure and ground state.", "The magnetic order is undecided, since the lowest states are too close to rank with confidence. DFT often gives a metal weak moments that the real one lacks, so this one's may not be real."]}, "run_times": {"this_property": ["Our DFT code, r²SCAN single point with Bader charges (5 atoms, 1,200 k-points, spin-polarised): 63 s on 4 vCPUs (AMD EPYC)."]}}